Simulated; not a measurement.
{"formula": "Ag2In2TeS3", "space_group": "C2", "property": "Seebeck coefficient against doping and temperature", "of": {"carriers": "electrons"}, "method": {"name": "Boltzmann equation at a constant relaxation time, on HSE06's bands with spin–orbit coupling, as our own script fitted them to its levels and r²SCAN's", "program": "The DFT code and BoltzTraP2 26.3.1", "known_error": "In our tests on 16 doped crystals with gaps under 1 eV in r²SCAN, it missed 66 measured coefficients by 20 μV/K in the median, and nine in ten by under 70."}, "notes": ["BoltzTraP2 interpolated the bands from 282 k-points that symmetry leaves distinct, and misses further points near the edges by about 1 meV.", "Each mass is that of one parabolic band with as many electrons and the same conductivity or Seebeck coefficient.", "The values without an axis are for grains of all orientations side by side. In so low a symmetry the axes are the conductivity's principal ones, which are found anew at each doping and temperature.", "While one sign of carrier conducts, the coefficient depends on how the relaxation time changes with energy, and not on its length. The second set of values has scattering in proportion to the density of states, which in doped crystals missed measurements by more, nearly always falling short, and sometimes had the wrong sign.", "The highest power factor is sought among the dopings of 10¹⁷ to 10²¹ per cm³ that give the coefficient the carriers' own sign, and leave the Fermi level within 0.5 eV of the gap.", "Doping only moves the Fermi level in the static crystal's bands, which is crude at 10²¹ per cm³. Phonon drag and polarons are left out, and whether the crystal can be so doped or so heated isn't calculated.", "The remaining notes are on the crystal's structure and ground state.", "r²SCAN+rVV10 puts Cu's and Ag's filled d levels too high, so such a compound's gap is typically 0.6 to 1.1 eV too narrow, and can close."], "caution": "Some of these results are doubtful; see the notes after them.", "values": {"net_doping_per_cm3": [1e+18, 1e+19, 1e+20, 1e+21], "seebeck_coefficient_microvolt_per_K": {"300 K": [-249, -91, -25, null], "600 K": [-340, -159, -50, null], "900 K": [-397, -209, -75, null]}, "seebeck_coefficient_with_scattering_by_density_of_states_microvolt_per_K": {"300 K": [-200, -55, -6, null], "600 K": [-283, -108, -13, null], "900 K": [-335, -149, -24, null]}, "seebeck_coefficient_by_axis_microvolt_per_K": {"best conducting": {"300 K": [-249, -91, -25, null], "600 K": [-340, -159, -50, null], "900 K": [-397, -209, -75, null]}, "second": {"300 K": [-247, -91, -25, null], "600 K": [-339, -159, -50, null], "900 K": [-396, -208, -75, null]}, "third": {"300 K": [-250, -92, -26, null], "600 K": [-341, -160, -51, null], "900 K": [-398, -210, -76, null]}}, "conductivity_over_relaxation_time_1e18_per_ohm_m_s": {"300 K": [0.18, 1.7, 12, null], "600 K": [0.17, 1.6, 11, null], "900 K": [0.15, 1.5, 11, null]}, "conductivity_over_relaxation_time_by_axis_1e18_per_ohm_m_s": {"best conducting": {"300 K": [0.19, 1.8, 12, null], "600 K": [0.18, 1.7, 12, null], "900 K": [0.16, 1.5, 12, null]}, "second": {"300 K": [0.19, 1.7, 12, null], "600 K": [0.17, 1.6, 12, null], "900 K": [0.16, 1.5, 11, null]}, "third": {"300 K": [0.16, 1.5, 11, null], "600 K": [0.15, 1.4, 11, null], "900 K": [0.14, 1.4, 10, null]}}, "undoped_seebeck_coefficient_microvolt_per_K": {"900 K": -597}, "undoped_seebeck_coefficient_with_scattering_by_density_of_states_microvolt_per_K": {"900 K": -714}, "undoped_seebeck_coefficient_by_axis_microvolt_per_K": {"best conducting": {"900 K": -600}, "second": {"900 K": -607}, "third": {"900 K": -583}}, "undoped_conductivity_over_relaxation_time_1e18_per_ohm_m_s": {"900 K": 0.0019}, "undoped_conductivity_over_relaxation_time_by_axis_1e18_per_ohm_m_s": {"best conducting": {"900 K": 0.002}, "second": {"900 K": 0.0019}, "third": {"900 K": 0.0018}}, "undoped_carriers_of_each_sign_per_cm3": {"900 K": 1.1e+16}, "fermi_level_above_the_conduction_band_bottom_eV": {"300 K": [0.0, 0.1, 0.42, null], "600 K": [-0.07, 0.08, 0.41, null], "900 K": [-0.16, 0.04, 0.39, null]}, "conductivity_mass_in_electron_masses": {"300 K": [0.16, 0.17, 0.24, null], "600 K": [0.17, 0.18, 0.25, null], "900 K": [0.18, 0.19, 0.25, null]}, "seebeck_mass_in_electron_masses": {"300 K": [0.14, 0.15, 0.18, null], "600 K": [0.15, 0.15, 0.18, null], "900 K": [0.16, 0.16, 0.19, null]}, "highest_power_factor_over_relaxation_time_1e10_W_per_m_K2_s": {"300 K": 1.5, "600 K": 4.1, "900 K": 7.3}, "doping_at_that_power_factor_per_cm3": {"300 K": 5e+18, "600 K": 1e+19, "900 K": 3e+19}, "seebeck_coefficient_at_that_power_factor_microvolt_per_K": {"300 K": -130, "600 K": -137, "900 K": -135}, "gap_of_these_bands_eV": 1.29}, "structure": {"cell": {"a": 13.012, "b": 5.93, "c": 6.091, "beta": 116.75}, "sites": [["Ag", "4c", 0.1423, 0, 0.8636], ["In", "4c", 0.1276, 0.4635, 0.3885], ["Te", "2a", 0, 0.7439, 0], ["S", "2b", 0, 0.2295, 0.5], ["S", "4c", 0.2488, 0.2185, 0.2667]], "relaxed_in": "r²SCAN+rVV10", "starting_structure": "a calculated one, made by putting other elements into a structure from the Materials Project or the Crystallography Open Database and relaxing it with the learned potential PET-OMat"}, "ground_state": {"method": "r²SCAN+rVV10", "program": "dft", "energy_above_hull_meV_per_atom": 43, "magnetic_order": "none"}, "notes_on_the_results": {"notes": ["The bands are r²SCAN's, corrected by a fit to HSE06's own levels at 52 k-points. Near the edges the fit misses a point that is left out of it by about 3 meV, on average.", "The bands have a gap of 1.29 eV, against a gap of 0.74 eV in r²SCAN with spin–orbit coupling.", "Within 0.3 eV of their bottom, the conduction bands have minima at Γ (one valley).", "The undoped values hang on the gap, and the coefficient above all on the assumption that electrons and holes have the same relaxation time. At 900 K they hold only for a perfect crystal, since a real one's defects can outnumber so few carriers. At 300 and 600 K the gap is too wide for the sums to give them.", "A null Seebeck coefficient at one doping is where the Fermi level would lie over 0.5 eV beyond the gap, which wasn't calculated."]}, "run_times": {"this_property": ["r²SCAN single point, 2 runs (8 atoms): 10 s (48 k-points) and 23 s (200 k-points) on 4 vCPUs (AMD EPYC).", "r²SCAN single point with band energies (8 atoms, 120 k-points, bands at 194 k-points): 15 s on 16 vCPUs (AMD EPYC).", "r²SCAN single point with band energies (8 atoms, 120 k-points, bands at 5 k-points): 16 s on 4 vCPUs (AMD EPYC).", "r²SCAN+SOC single point with band energies, 8 runs (8 atoms, 96 k-points): from 15 s (bands at 7 k-points) to 44 s (bands at 92 k-points) on 16 vCPUs (AMD EPYC), summing to 3.5 min.", "Gaussian-process model of a hybrid's correction to the bands, 3 runs: 2 s each on 4 vCPUs (Intel Xeon), summing to 6 s.", "HSE06+SOC single point with band energies, 2 runs (8 atoms, 16 k-points, light settings): 4.0 min (bands at 20 k-points) and 4.6 min (bands at 25 k-points) on 16 vCPUs (AMD EPYC).", "BoltzTraP2, band interpolation and Boltzmann transport (8 atoms, 8 bands, 282 irreducible k-points): 17 s on 4 vCPUs (Intel Xeon).", "BoltzTraP2, band interpolation and search for valleys (8 atoms, 8 bands, 282 irreducible k-points): 17 s on 4 vCPUs (Intel Xeon).", "Together these used 3.4 vCPU-hours."]}}